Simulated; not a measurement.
{"formula": "KCuPd2F8", "space_group": "P-1", "property": "relaxed structure and formation energy", "method": {"name": "r²SCAN", "program": "dft", "known_error": "On oxides and halides in our tests, it missed measured formation enthalpies by 0.07 eV per atom and volumes by 1% on average. Its competing phases and elements may have used any of our builds. Put on one zero, their energies agreed within 0.13 meV per atom in nine of ten, but about one magnetic run in fifty ended in another state."}, "notes": ["The hull is built from a list of measured and predicted phases of these elements, in the same method. Most of those were relaxed by a learned potential and then loosely by DFT, which in a few left the potential's cell as it was.", "In our tests the cohesive energies of 22 transition metals missed by 0.4 eV per atom on average, and a compound carries its elements' errors in proportion.", "A label such as F1 counts that element's sites, in the structure's order.", "The formation energy is relative to bcc K, fcc Cu, fcc Pd (ferromagnetic in r²SCAN, unlike the real metal; the moments lower that metal by about 10 meV per Pd atom) and F₂ molecules.", "Our list of phases has no other structure of this formula, so none was compared.", "Its gap is called direct or indirect in the zone of the magnetic cell, which is twice as large as the crystal's primitive cell and folds its bands.", "r²SCAN can choose the wrong magnetic order, or give one to a crystal that really has none."], "caution": "Some of these results are doubtful; see the notes after them.", "values": {"formation_energy_eV_per_atom": -1.774, "energy_above_hull_meV_per_atom": 89, "cohesive_energy_eV_per_atom": 3.44, "band_gap_eV": 0.36, "gap_is_direct": false, "least_direct_gap_eV": 0.38, "density_g_per_cm3": 4.45, "volume_Å3_per_atom": 14.54, "magnetic_order": "antiferromagnetic", "kind_of_order_is_decided_in_this_method": true, "net_moment_μB_per_formula_unit": 0.0, "dimensions_of_bonding": 3, "is_polar": false, "nearest_neighbours_Å": {"Cu–F": 1.89, "Pd–F": 1.93, "K–F": 2.54}, "neighbours": {"K": "8 F (6 at 2.54 to 2.67 and 2 at 3.27 Å) [2 more F at 3.80 Å]", "Cu": "6 F (2 at 1.89, 2 at 1.93 and 2 at 2.20 Å) [CuF₆ octahedron, uneven bonds, angles 84 to 96°]", "Pd": "4 F (2 at 1.93, 1 at 1.97 and 1 at 1.99 Å) and 1 Pd at 2.86 Å [PdF₄ square]", "F1": "1 Pd at 1.93 Å, 1 Cu at 2.20 Å (Pd–F–Cu 138°) and 1 K at 2.55 Å", "F2": "1 Cu at 1.93 Å, 1 Pd at 1.99 Å (Cu–F–Pd 130°) and 1 K at 2.54 Å", "F3": "1 Cu at 1.89 Å and 1 Pd at 1.97 Å (Cu–F–Pd 143°)", "F4": "1 Pd at 1.93 Å and 2 K at 2.67 and 3.27 Å"}, "shortest_distances_of_other_pairs_Å": {"K–Cu": 3.41, "Cu–Pd": 3.55, "K–Pd": 3.85}, "lowest_mixture_of_other_formulas": [{"formula": "PdF2", "space_group": "Pa-3", "share_of_atoms": 0.375, "formation_energy_eV_per_atom": -1.412, "structure_is_from": "the Materials Project"}, {"formula": "K2PdF6", "space_group": "P-3m1", "share_of_atoms": 0.375, "formation_energy_eV_per_atom": -2.335, "structure_is_from": "the Materials Project"}, {"formula": "CuF2", "space_group": "P2_1/c", "share_of_atoms": 0.25, "formation_energy_eV_per_atom": -1.833, "structure_is_from": "the Materials Project"}], "energy_above_that_mixture_meV_per_atom": 89}, "structure": {"cell": {"a": 4.971, "b": 5.208, "c": 6.813, "alpha": 83.76, "beta": 90.52, "gamma": 84.35}, "sites": [["K", "1a", 0, 0, 0], ["Cu", "1b", 0, 0, 0.5], ["Pd", "2i", 0.4662, 0.4583, 0.2974], ["F", "2i", 0.1482, 0.7005, 0.3123], ["F", "2i", 0.1948, 0.7781, 0.7109], ["F", "2i", 0.3049, 0.1887, 0.4707], ["F", "2i", 0.3954, 0.2972, 0.8996]], "relaxed_in": "r²SCAN", "before_relaxation": {"source": "a calculated one from the Alexandria database", "space_group": "P-1", "cell": {"a": 5.016, "b": 5.024, "c": 7.492, "alpha": 85.29, "beta": 87.53, "gamma": 83.3}, "sites": [["K", "1a", 0, 0, 0], ["Cu", "1b", 0, 0, 0.5], ["Pd", "2i", 0.4704, 0.4731, 0.2955], ["F", "2i", 0.157, 0.7541, 0.3085], ["F", "2i", 0.1947, 0.7864, 0.7049], ["F", "2i", 0.2973, 0.2312, 0.479], ["F", "2i", 0.3773, 0.3049, 0.8996]]}}, "notes_on_the_results": {"notes": ["DFT reaches this structure both by itself and after a learned potential has taken the relaxation's first steps. No distortion of lower symmetry was looked for, except any that an order of spins or orbitals brings, so the crystal may be unstable against one.", "Through its 6 F, Cu shares corners with 6 Pd. Through its 4 F, Pd shares corners with 3 Cu. That count leaves out K.", "The PdF₂ in the mixture lies 2 meV per atom below its usual form, which is in space group P4_2/mnm (COD 2310524).", "Without a U, the gap in r²SCAN of a compound with moments on an open d shell can be several times too narrow."]}, "run_times": {"relaxation_and_ground_state": ["The learned potential PET-MAD, first guess at the structure, which DFT may not use (12 atoms): 14 s on 4 vCPUs (Intel Xeon).", "r²SCAN single point, 2 runs (12 atoms, 60 k-points, spin-polarised): 13 to 14 s each on 4 vCPUs (AMD EPYC).", "r²SCAN single point, 35 runs: from 9 s (12 atoms, 168 k-points, spin-polarised, light settings) to 80 s (24 atoms, 270 k-points, spin-polarised) on 16 vCPUs, summing to 14 min.", "r²SCAN relaxation, 8 runs (spin-polarised): from 10 s (12 atoms, 96 k-points, 2 steps) to 4.4 min (24 atoms, 270 k-points, 8 steps) on 16 vCPUs, summing to 11 min.", "r²SCAN single point, 2 runs (spin-polarised, light settings): 34 s (12 atoms, 168 k-points) and 75 s (24 atoms, 90 k-points) on 16 vCPUs (Intel Xeon).", "r²SCAN single point with band energies, 2 runs (24 atoms, 270 k-points, spin-polarised): 88 s (bands at 61 k-points) and 2.6 min (bands at 204 k-points) on 16 vCPUs (Intel Xeon).", "Together these used 8.4 vCPU-hours."]}}